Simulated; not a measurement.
{"formula": "Eu3O4Br", "space_group": "Cmcm", "property": "band gap", "method": {"name": "HSE06, without phonons or spin–orbit coupling", "program": "dft", "known_error": "We have no test on trivalent europium, whose empty 4f level may set the gap, and in our tests on three chalcogenides of divalent europium, whose gaps start from 4f levels, HSE06 was 1 to 1.5 eV narrower than the measured gap."}, "notes": ["HSE06 with spin–orbit coupling isn't set up here for magnets.", "Spin–orbit coupling, which is left out, splits a partly filled f shell, and may change this gap markedly.", "The remaining notes are on the crystal's structure and ground state.", "r²SCAN puts Eu's filled 4f levels too high, which narrows the gap of a compound of divalent Eu or closes it, and its volume can be 5% too small. It also binds trivalent Eu too weakly, by about 0.6 eV for each Eu atom beyond its usual error, in our test against measurement.", "r²SCAN can choose the wrong magnetic order, or give one to a crystal that really has none."], "caution": "The crystal's structure or ground state is in some doubt; see the notes after the results.", "values": {"band_gap_eV": 3.0, "gap_type": "direct", "valence_top_at": "Γ", "conduction_bottom_at": "Γ", "least_direct_gap_eV": 3.0, "band_gap_with_spin_orbit_eV": null}, "structure": {"cell": {"a": 4.125, "b": 12.085, "c": 11.771}, "sites": [["Eu", "4c", 0, 0.3774, 0.25], ["Eu", "8f", 0, 0.322, 0.6001], ["O", "4c", 0, 0.5646, 0.25], ["O", "4c", 0, 0.8017, 0.25], ["O", "8f", 0, 0.2674, 0.0886], ["Br", "4a", 0, 0, 0]], "relaxed_in": "r²SCAN", "starting_structure": "a calculated one from the Materials Project"}, "ground_state": {"method": "r²SCAN", "program": "dft", "energy_above_hull_meV_per_atom": 8, "band_gap_eV": 0.06, "magnetic_order": "ferromagnetic", "kind_of_order_is_decided_in_this_method": false}, "notes_on_the_results": {"notes": ["Both edges belong to the majority spin.", "The remaining notes are on the crystal's structure and ground state.", "Its Eu has a moment of about 6 μB, which marks it as trivalent, or nearly so. The real trivalent ion has no moment in its ground state, since its orbital moment, which is left out here, cancels its spin. r²SCAN also puts its one empty majority-spin 4f level at or just above the Fermi level, which closes any real gap or makes it far too narrow.", "The magnetic order is undecided, since the lowest states are too close to rank with confidence."]}, "run_times": {"this_property": ["HSE06 single point with band energies (16 atoms, 24 k-points, bands at 3 k-points, spin-polarised): 56 s on 16 vCPUs (AMD EPYC)."]}}